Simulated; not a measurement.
{"formula": "Zn3InGaO6", "space_group": "R3m", "property": "point defect", "of": {"defect": "Mg on Ga's site"}, "method": {"name": "r²SCAN supercell at one k-point, searched from several starting structures in PBEsol, relaxed in VASP, given its energies by single points in our DFT code, corrected for its size, and set against HSE06's band edges", "program": "VASP 6.6.1 for the supercells' structures, with our DFT code for their energies, our DFT code for the band edges and the permittivity, and pydefect 0.10.1 for the correction", "known_error": "Twenty-four acceptors' levels were 0.26 eV from measured ones on average, and mostly too deep, and localised holes were up to 0.8 eV too deep; formation energies were 0.5 eV off for Schottky and Frenkel pairs, nearly all in halides, and a like calculation of neutral oxygen vacancies was 0.8 eV off. All those tests but the oxygen vacancies' had VASP's energies for the supercells, and not our DFT code's. The cells weren't relaxed again in our DFT code, which would usually change the energies only slightly. A capture's relaxation and emission peak are more sensitive to that."}, "notes": ["Charges from +1 to −1 were calculated, in a supercell of 99 atoms whose images lie 9.9 Å apart. There, at one mean-value k-point, away from Γ, VASP relaxed ten defect structures with PBEsol, and then, with r²SCAN, the best at each charge that the defect held. A relaxation stops, often at its first step in the second functional, once it is predicted to gain under 4 meV more in the first or 8 meV in the second, and that gain is counted. One that runs out of steps may have up to 50 meV left. The size correction (after Kumagai and Oba) uses a static permittivity of 9.6 to 11.5 by axis.", "The remaining notes are on the crystal's structure and ground state.", "The gap of an oxide of Zn, Cd, In or tetravalent Sn in r²SCAN is often half the real one."], "caution": "Some of these results are doubtful; see the notes after them.", "values": {"host_band_gap_eV": 2.8, "stable_charges": null, "transition_levels": [{"charges": "0/-1", "above_valence_band_eV": null, "below_conduction_band_eV": null}], "formation_energy_with_fermi_level_at_valence_band_top_eV": {"+1": null, "0": 1.5, "-1": 2.0}, "formation_energy_with_fermi_level_in_mid_gap_eV": 0.6, "growth_for_these_energies": {"favours_the_defect": "most", "chemical_potentials_from_elements_at_0_K_eV": {"Mg": -4.85, "Ga": -3.76}, "in_equilibrium_with": ["the phases into which the crystal would decompose, in its place", "O₂ gas at 1000 K and 1 bar", "solid ZnO from the Materials Project", "solid ZnGa₂O₄ from the Materials Project", "solid MgO from the Materials Project"]}, "unpaired_electrons": {"0": 1, "-1": 0}, "capture_of_a_carrier": {"charge_before": 0, "captures": "electron", "zero_phonon_line_eV": 2.3, "relaxation_energy_eV": 1.02, "mean_phonon_energy_meV": 43, "huang_rhys_factor": 23.6, "classical_barrier_to_nonradiative_capture_eV": 0.4, "emission_peak_if_radiative_eV": 1.28, "emission_width_at_300_K_eV": 0.6}}, "structure": {"cell": {"a": 3.288, "c": 41.393}, "sites": [["Zn", "3a", 0, 0, 0], ["Zn", "3a", 0, 0, 0.1243], ["Zn", "3a", 0, 0, 0.5197], ["In", "3a", 0, 0, 0.2599], ["Ga", "3a", 0, 0, 0.3955], ["O", "3a", 0, 0, 0.0624], ["O", "3a", 0, 0, 0.1719], ["O", "3a", 0, 0, 0.3481], ["O", "3a", 0, 0, 0.4431], ["O", "3a", 0, 0, 0.5671], ["O", "3a", 0, 0, 0.9528]], "relaxed_in": "r²SCAN", "starting_structure": "a calculated one from the Materials Project"}, "ground_state": {"method": "r²SCAN", "program": "our DFT code", "energy_above_hull_meV_per_atom": 14, "magnetic_order": "none"}, "notes_on_the_results": {"notes": ["Aligned by the mean electrostatic potential, HSE06's valence-band top lies 0.92 eV below r²SCAN's, and its conduction-band bottom 0.32 eV above r²SCAN's, whose gap is 1.55 eV with the supercell's settings. Unless it is said below, a deep level stays put while those edges move, so its depth changes by that edge's shift.", "The formation energies and levels are from single points in our DFT code with r²SCAN, at the same k-point, on the structures that VASP relaxed: the perfect cell's and the defect's at charges of +1 and −1, and also as the trapped hole distorts it. The elements' energies are our DFT code's too, as the chemical potentials are. The structures, the spins, the orbitals that decide which states count and the relaxation that follows a capture are VASP's. So are r²SCAN's own gap and band edges above.", "At the level (0/−1) the hole is localised on a single O (one with 1 Mg and 3 Zn neighbours). Its energy is taken from the orbital that it empties, in the distorted cell with that orbital filled, since r²SCAN would spread it out, and moves with the valence-band top from r²SCAN to HSE06. It isn't known whether the defect can turn positive, since no starting structure put a second hole into the first one's distortion.", "At a charge of −1, it has 5 O at 1.96 to 2.07 Å, where Ga had 5 O at 1.90 to 1.97 Å. At a charge of 0 the defect has the localised hole. 71% of its orbital is on one O. The O's 3 bonds to Zn, of 1.95 Å, lengthen by 0.05 Å, and its bond to Mg, of 2.05 Å, lengthens by 0.50 Å. The O moves 0.29 Å relative to those neighbours.", "At a charge of +1 it or the atoms near it can rearrange, but the best such structure that was found didn't come out stable: it has 5 O at 1.91 to 2.00 Å, where Ga had 5 O at 1.90 to 1.97 Å, and lies 0.4 Å off the site, and one O atom has moved 1.0 Å off its site, and two O have formed a bond of 1.54 Å.", "These energies put the crystal 14 meV per atom above its competing phases of other formulas, which is within the functional's error, so it is taken as level with them, which narrows the chemical potentials' range or fixes them.", "At a charge of 0 the defect can capture an electron from the conduction-band bottom, which frees 2.30 eV. The atoms then move, by 2.8 amu^½ Å in mass-weighted distance, and give 1.02 eV to phonons, so the emission peaks at 1.28 eV. Of that relaxation, 0.21 eV is the correction for the cell's size, mostly for the ions' polarisation beyond it. The motion and its forces are only those within the cell. By the forces that set off that motion, the phonons' mean energy is 43 meV, and so the Huang–Rhys factor is 24. That makes the band 0.49 eV wide at half its height in the cold, and 0.60 eV at 300 K. The two states' parabolas cross 0.40 eV up, which is the classical barrier to capture without light. Any error in HSE06's gap passes into these energies. Stiff modes rule the phonons' mean energy, so the Huang–Rhys factor is a lower bound. In our tests in GaN, this method's emission peaks were 0.15 to 0.9 eV too low.", "O₂ is taken as no richer than at 1000 K and 1 bar, and all else is at 0 K. With the Fermi level less than 0.79 eV below the conduction-band bottom its energy is below zero, so it would form until it had pushed the Fermi level back.", "Only the nearest neighbours are listed, so longer bonds may be left out. HSE06 often makes so wide a gap too narrow, by a few tenths of an eV or, in the widest, by over 2 eV, so levels may lie further from one edge or both than is given, and one just inside the true gap may be missed. The edges' error also passes into the formation energies of charged states, and of those with a shallow or localised carrier.", "With two or more holes, this defect may have a lower structure than the search found, since two O atoms can then bond, and not every pair was tried. So the values that this is likeliest to change aren't given, and the others are for the structures that were found."]}, "run_times": {"this_property": ["Our DFT code, r²SCAN single point, 5 runs: from 7 s (11 atoms, 100 k-points) to 49 s (99 atoms, 1 k-point) on 4 vCPUs (Intel Xeon), summing to 3.0 min.", "Our DFT code, HSE06 single point with band energies (11 atoms, 100 k-points, bands at 1 k-point): 48 s on 16 vCPUs (AMD EPYC).", "Our DFT code, r²SCAN single point with band energies (11 atoms, 169 k-points, bands at 4 k-points): 10 s on 4 vCPUs (AMD EPYC).", "Our DFT code, r²SCAN DFPT Γ-point phonons, permittivity and Born charges with their ground state (11 atoms, 128 k-points, further k-points of its own for the field's response): 62 s on 16 vCPUs (AMD EPYC).", "pydefect, finite-size charge corrections, 17 runs: 2 to 5 s each on 4 vCPUs, summing to 46 s.", "Our DFT code, r²SCAN single point with band energies (11 atoms, 169 k-points, bands at 19 k-points): 23 s on 4 vCPUs (Intel Xeon).", "Its runs, timed or not, include those on the perfect crystal, and any on an element, but not those behind its hull of competing phases."]}}